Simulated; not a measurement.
{"formula": "Sc2TiVO6", "space_group": "R3", "property": "band gap and magnetic moments under pressure", "method": {"name": "r²SCAN+U (U = 1.4 eV on Ti and 1 eV on V), from cells of slightly less and more volume with the shape and atoms relaxed, at 0 K", "program": "dft", "known_error": "In our tests of r²SCAN on nine mostly stiff crystals without moments, the gap's dE/d ln V was on average 1.0 eV from the measured one and its dE/dP 7 meV per GPa, though a soft crystal's error per GPa can be many times that, and those tests say nothing of a magnet's slopes."}, "notes": ["The remaining notes are on the crystal's structure and ground state.", "In our tests on oxides, the gap in r²SCAN with a U missed measured ones by 0.5 eV on average, and was about as often too wide as too narrow.", "r²SCAN+U can choose the wrong magnetic order, or give one to a crystal that really has none."], "structure": {"cell": {"a": 5.223, "c": 14.041}, "sites": [["Sc", "3a", 0, 0, 0], ["Sc", "3a", 0, 0, 0.4963], ["Ti", "3a", 0, 0, 0.2061], ["V", "3a", 0, 0, 0.7032], ["O", "9b", 0.0361, 0.3413, 0.2702], ["O", "9b", 0.0448, 0.6725, 0.7746]], "relaxed_in": "r²SCAN+U (U = 1.4 eV on Ti and 1 eV on V)", "starting_structure": "a calculated one from the Alexandria database"}, "values": {"gap_slope_with_pressure_meV_per_GPa": -10.5, "gap_slope_with_log_volume_eV": 1.96, "least_direct_gap_slope_with_log_volume_eV": 1.92, "log_moment_slope_with_log_volume": 0.27, "hydrostatic_bulk_modulus_GPa": 186}, "ground_state": {"method": "r²SCAN+U", "program": "dft", "energy_above_hull_meV_per_atom": 31, "band_gap_eV": 1.19, "magnetic_order": "antiferromagnetic"}, "notes_on_the_results": {"notes": ["With 2% less and more volume (steps of 0.02 in ln V), and the shape and atoms relaxed, in the same magnetic order, the pressure changes by +3.89 and −3.57 GPa, which is a bulk modulus of 186 GPa. Each 1% of volume changes a by 0.28% and c by 0.45%.", "The r²SCAN+U gap changes by −37 meV when squeezed and by +41 meV when stretched, so dE/d ln V is 1.96 eV and dE/dP is −10.5 meV per GPa.", "The least direct gap changes by −36 meV when squeezed and by +40 meV when stretched, so its dE/d ln V is 1.92 eV and its dE/dP is −10.3 meV per GPa.", "The integral of the spin density's size, which is 0.30 μB per atom, changes by −0.55% when squeezed and by +0.53% when stretched, so d ln m/d ln V is 0.27."]}, "run_times": {"this_property": ["r²SCAN+U relaxation in a fixed cell, 9 runs (20 atoms, 168 k-points, spin-polarised): from 62 s (2 steps) to 4.9 min (6 steps) on 16 vCPUs, summing to 20 min.", "r²SCAN+U single point with band energies, 3 runs (20 atoms, 168 k-points, spin-polarised): from 37 s (bands at 96 k-points) to 47 s (bands at 67 k-points) on 16 vCPUs (AMD EPYC), summing to 2.1 min.", "Together these used 5.8 vCPU-hours."]}}